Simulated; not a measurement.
{"formula": "MnOF2", "space_group": "P2_1/c", "property": "dielectric response", "method": {"name": "PBEsol+U (U = 3.9 eV on Mn) perturbation theory, at 0 K, in its magnetic order", "program": "dft", "known_error": "In our tests of PBEsol on magnetic insulators, nearly all with a U, the electronic permittivity was typically 17% above the measured one (17 crystals, whose mean errors ran from 5 to 40%), and the static one typically 15% off, mostly too high, and at worst by about 43% (19, many measured at room temperature)."}, "notes": ["The remaining notes are on the crystal's structure and ground state.", "A non-collinear magnetic order, of which none was calculated, may be lower.", "In our tests on five chlorides and bromides, the gap in r²SCAN with a U was up to 1.5 eV too narrow. We have tested no fluoride, whose gap may be several eV too narrow.", "r²SCAN+U can choose the wrong magnetic order, or give one to a crystal that really has none."], "caution": "Some of these results are doubtful; see the notes after them.", "values": {"static_permittivity": null, "electronic_permittivity": null, "ionic_permittivity": null, "refractive_index": null, "principal_refractive_indices": null, "birefringence": null, "reflectance_below_the_gap": null, "electronic_polarisability_Å3_per_formula_unit": null, "static_permittivity_tensor": null, "electronic_permittivity_tensor": null, "born_charges_e": null, "infrared_active_frequencies_cm-1": null, "permittivity_that_each_adds": null, "other_optical_frequencies_cm-1": null, "highest_polar_longitudinal_frequency_cm-1": null}, "structure": {"cell": {"a": 7.687, "b": 4.801, "c": 5.83, "beta": 102.13}, "sites": [["Mn", "4e", 0.1781, 0.0148, 0.3881], ["O", "4e", 0.4457, 0.5958, 1.0032], ["F", "4e", 0.0842, 0.6603, 0.1784], ["F", "4e", 0.2461, 0.1527, 0.0972]], "relaxed_in": "r²SCAN+U (U = 1.7 eV on Mn)", "starting_structure": "a calculated one from the Alexandria database"}, "ground_state": {"method": "r²SCAN+U", "program": "dft", "energy_above_hull_meV_per_atom": 124, "magnetic_order": "ferromagnetic"}, "notes_on_the_results": {"notes": ["In r²SCAN+U the gap is under 0.3 eV, so the crystal was relaxed again in PBEsol+U, with a U of 3.9 eV on Mn. These results are for that crystal, and the structure that is given is the one from which it began. The new cell is 2.7% larger, and its gap on the k-mesh is 0.10 eV.", "The numbers that follow are only as calculated, and are too unsure to count as results. In PBEsol+U the least direct gap is only 0.11 eV, under our limit of 0.3 eV, below which the response to a field may not be converged.", "The k-mesh may be coarse for the vibrations. It wasn't refined further, since a small error in their forces would change the static permittivity by under 4%.", "Electronic permittivity ε∞, with the ions held: 3.79 along b, and from 3.56 to 7.88 in the plane of a and c, with a mean of 5.08. Well below the gap and above the vibrations, the mean gives a refractive index of 2.253, and the birefringence is 0.920. The least direct gap is only 0.11 eV in PBEsol+U, whose gaps are usually too narrow, so the electronic permittivity and the figures that grow with it may be too large. In our tests r²SCAN's ε∞ was 7% above measurement in GaAs, but 29% in Cu₂O, whose band edge has d states.", "Born charges in e, as means over directions: Mn +2.57 (principal values +2.13, +2.69 and +2.88), O +0.28 (principal values −0.07, +0.01 and +0.92), F1 −1.69 (principal values −3.00, −1.36 and −0.69), F2 −1.16 (principal values −2.13, −0.85 and −0.52).", "Static permittivity, with the ions free and the cell held: 9.58 along b, and from 7.11 to 21.6 in the plane of a and c, with a mean of 12.8. Of the 7.69 that the ions add to the mean permittivity, 1.42 comes from the vibration at 190 cm⁻¹ (kinetic energy 49% F, 39% O and 12% Mn), 0.90 from that at 340 cm⁻¹ (54% F, 32% Mn and 13% O) and 0.79 from that at 80 cm⁻¹ (72% O and 24% F). The lowest vibration that adds 0.1 or more is at 80 cm⁻¹ (73% O and 23% F), and adds 0.25. The polar vibrations' mean frequency, weighted by what each adds and taken over inverse squares, is 145 cm⁻¹.", "Optical vibrations at Γ, without the longitudinal shift, run from 80 to 1363 cm⁻¹, and number 45. The lowest optical vibration's kinetic energy is 73% O and 23% F, and the highest one's 100% O. With the field that a long polar wave brings, the polar vibrations reach 504 cm⁻¹ at most, so the highest frequency is still the 1363 of one that isn't polar.", "The remaining notes are on the crystal's structure and ground state.", "The crystal holds O₂ or O₃ units that are hardly reduced. They gain from oxygen's fitted energy without having reacted, so it looks more stable than it is."]}, "run_times": {"this_property": ["PBEsol+U single point, 4 runs (16 atoms, spin-polarised): from 11 s to 21 s (both of those: 48 k-points) on 4 vCPUs (Intel Xeon), summing to 61 s.", "PBEsol+U single point, 2 runs (16 atoms, spin-polarised): 18 s (200 k-points) and 21 s (192 k-points) on 16 vCPUs (Intel Xeon).", "PBEsol+U search for the lowest filling of the orbitals, 2 runs (16 atoms, 12 k-points, spin-polarised, light settings): 14 to 20 s each on 4 vCPUs (Intel Xeon).", "PBEsol+U relaxation (16 atoms, 200 k-points, spin-polarised, 7 steps): 37 s on 16 vCPUs (Intel Xeon).", "PBEsol+U single point with band energies, 2 runs (16 atoms, 200 k-points, spin-polarised): 16 s (bands at 23 k-points) and 43 s (bands at 190 k-points) on 16 vCPUs (Intel Xeon).", "PBEsol+U DFPT Γ-point phonons, permittivity and Born charges with their ground state (16 atoms, 200 k-points, further k-points of its own for the field's response, spin-polarised): 14 min on 16 vCPUs (Intel Xeon).", "Together these used 4.4 vCPU-hours."]}}